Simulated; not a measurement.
{"formula": "Ba2Au2SnAs", "space_group": "P-6m2", "property": "relaxed structure and formation energy", "method": {"name": "r²SCAN", "program": "dft", "known_error": "On alloys and other crystals with few anions or none in our tests, it missed measured formation enthalpies by 0.05 eV per atom and volumes by 1.5% on average. Its competing phases and elements may have used any of our builds. Put on one zero, their energies agreed within 0.13 meV per atom in nine of ten, but about one magnetic run in fifty ended in another state."}, "notes": ["A learned potential took the relaxation's first steps, and DFT finished it. No distortion of lower symmetry was looked for, except any that an order of spins or orbitals brings, so the crystal may be unstable against one.", "The values with spin–orbit coupling rest on a further run, with no atom moved and the spins started along c. All the others leave it out.", "The hull is built from a list of measured and predicted phases of these elements, in the same method. Most of those were relaxed by a learned potential and then loosely by DFT, which in a few left the potential's cell as it was.", "In our tests the cohesive energies of 22 transition metals missed by 0.4 eV per atom on average, and a compound carries its elements' errors in proportion.", "The states at the Fermi level are averaged over about 0.1 eV.", "A label such as Au1 counts that element's sites, in the structure's order.", "Our list of phases has no other structure of this formula, so none was compared.", "r²SCAN puts grey tin, the reference for Sn, about 0.1 eV per atom too far below white tin, the metal (against the real difference in Mehl et al., arXiv:2010.07168). So a metal's formation energy can be about 0.1 eV too high for each Sn atom, as our fit to measured intermetallics also finds, with a wide scatter. That changes its energy above the hull only where elemental Sn is a competing phase."], "caution": "Some of these results are doubtful; see the notes after them.", "values": {"formation_energy_eV_per_atom": -0.923, "energy_above_hull_meV_per_atom": 23, "cohesive_energy_eV_per_atom": 3.76, "band_gap_eV": 0.0, "states_at_fermi_level_per_eV_per_atom": 0.39, "unenhanced_sommerfeld_coefficient_mJ_per_K2_per_mol_of_atoms": 0.92, "density_g_per_cm3": 7.99, "volume_Å3_per_atom": 29.85, "magnetic_order": "ferromagnetic", "kind_of_order_is_decided_in_this_method": false, "net_moment_μB_per_formula_unit": 0.26, "formation_energy_with_spin_orbit_eV_per_atom": -0.927, "band_gap_with_spin_orbit_eV": 0.0, "dimensions_of_bonding": 3, "is_polar": false, "nearest_neighbours_Å": {"Au–As": 2.69, "Au–Sn": 2.69, "Ba–Au": 3.5}, "neighbours": {"Ba": "6 Au (3 at 3.50 and 3 at 3.69 Å), 3 As at 3.50 Å and 3 Sn at 3.69 Å", "Au1": "3 As at 2.69 Å and 6 Ba at 3.50 Å [AuAs₃ trigonal plane]", "Au2": "3 Sn at 2.69 Å and 6 Ba at 3.69 Å", "Sn": "3 Au at 2.69 Å and 6 Ba at 3.69 Å", "As": "3 Au at 2.69 Å and 6 Ba at 3.50 Å"}, "lowest_mixture_of_other_formulas": [{"formula": "BaAuAs", "space_group": "P6_3/mmc", "share_of_atoms": 0.5, "formation_energy_eV_per_atom": -1.085, "structure_is_from": "the Materials Project"}, {"formula": "BaAuSn", "space_group": "Imm2", "share_of_atoms": 0.5, "formation_energy_eV_per_atom": -0.807, "structure_is_from": "OQMD"}], "energy_above_that_mixture_meV_per_atom": 23}, "structure": {"cell": {"a": 4.651, "c": 9.561}, "sites": [["Ba", "2g", 0, 0, 0.2355], ["Au", "1c", "1/3", "2/3", 0], ["Au", "1f", "2/3", "1/3", 0.5], ["Sn", "1d", "1/3", "2/3", 0.5], ["As", "1e", "2/3", "1/3", 0]], "relaxed_in": "r²SCAN", "before_relaxation": {"source": "a calculated one from the Open Quantum Materials Database", "space_group": "P-6m2", "cell": {"a": 4.687, "c": 9.591}, "sites": [["Ba", "2g", 0, 0, 0.237], ["Au", "1c", "1/3", "2/3", 0], ["Au", "1f", "2/3", "1/3", 0.5], ["Sn", "1d", "1/3", "2/3", 0.5], ["As", "1e", "2/3", "1/3", 0]]}}, "notes_on_the_results": {"notes": ["Through its 3 As, Ba shares a face with 1 Ba, edges with 3 Au, and corners with 12 Ba (Ba–As–Ba 83 to 135°) and 3 Au. Through its 3 As, Au1 shares edges with 6 Ba, and corners with 6 Ba and 6 Au (Au–As–Au 120°). That count leaves out Sn.", "The formation energy is relative to bcc Ba, fcc Au, grey Sn and black As (not its usual form).", "The magnetic order is undecided, since no order with opposed spins was tried. DFT often gives a metal weak moments that the real one lacks, so this one's may not be real.", "Its states at the Fermi level have no value with spin–orbit coupling, since the ground state and the further runs with it and without it don't all have the same net moment, which may or may not be the coupling's doing."]}, "run_times": {"relaxation_and_ground_state": ["The learned potential PET-MAD, first guess at the structure, which DFT may not use (6 atoms): 11 s on 4 vCPUs (AMD EPYC).", "r²SCAN single point, 5 runs (6 atoms): from 12 s (75 k-points, spin-polarised) to 45 s (726 k-points, spin-polarised) on 4 vCPUs (AMD EPYC), summing to 1.7 min.", "r²SCAN relaxation (6 atoms, 256 k-points, spin-polarised, 5 steps): 15 s on 16 vCPUs (AMD EPYC).", "r²SCAN single point with band energies (6 atoms, 726 k-points, bands at 114 k-points, spin-polarised): 20 s on 16 vCPUs (AMD EPYC).", "r²SCAN single point with density of states (6 atoms, 147 k-points, 1,176-point k-mesh for the density of states, spin-polarised): 36 s on 4 vCPUs (AMD EPYC).", "r²SCAN+SOC single point with density of states (6 atoms, 147 k-points, 1,176-point k-mesh for the density of states): 35 s on 16 vCPUs (AMD EPYC).", "Together these used 29 vCPU-minutes."]}}